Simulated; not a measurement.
{"formula": "Zr2Fe", "space_group": "I4/mcm", "property": "electron–phonon coupling and superconductivity", "method": {"name": "An attempt at harmonic phonons and their coupling to the electrons by linear response in r²SCAN, without spin–orbit coupling, and then at the isotropic Eliashberg equations, with an assumed μ* of 0.13, the conventional value (arXiv:cond-mat/9604124), which we take at the phonons' root mean square energy", "program": "dft", "known_error": "In our tests on 39 superconductors it gave 0.3 to 5.5 times the measured transition temperature, and typically 1.3 times, on 20 its λ was typically 1.5 times the value inferred from experiment, and a few metals that hardly superconduct, or don't, got transitions of up to 12 K."}, "notes": ["The DFT code relaxed the crystal again in r²SCAN, where its volume is 2.4% smaller, its cell's proportions change by 18% and its atoms move by up to 0.16 Å. Linear response gave its harmonic phonons and their coupling to the electrons, on a mesh that stands for a supercell 16 Å wide. The electrons' smearing of 0.4 eV, with which the phonons were calculated, can hide a weak charge-density wave. For the sums over the Fermi surface, the phonons and their coupling were interpolated onto a much denser mesh.", "The remaining notes are on the crystal's structure and ground state.", "r²SCAN puts the magnetic metals Cr, Fe and Co too low in energy beside many of their compounds, so one that has been made can seem unstable, most of all where that element is among its competing phases.", "r²SCAN can give a metal moments that are too large, or that the real one lacks, and can choose the wrong order."], "caution": "Some of these results are doubtful; see the notes after them.", "structure": {"cell": {"a": 6.626, "c": 5.197}, "sites": [["Zr", "8h", 0.1642, 0.6642, 0], ["Fe", "4a", 0, 0, 0.25]], "relaxed_in": "r²SCAN", "starting_structure": "a measured one from the Crystallography Open Database"}, "values": {"electron_phonon_coupling_lambda": null, "superconducting_temperature_K": null}, "measured": ["The measured superconducting critical temperature is 0.17 K (quoted by Watanabe et al., arXiv:2406.18291, 2024)."], "ground_state": {"method": "r²SCAN", "program": "dft", "energy_above_hull_meV_per_atom": 112, "magnetic_order": "ferromagnetic"}, "notes_on_the_results": {"notes": ["No value is given. The ground state has moments, which a run in PBEsol didn't keep, and this calculation is of the crystal without them.", "The run's numbers follow all the same. They may be far off.", "Coupling: λ = 0.46, with 0.71 states per eV per atom at r²SCAN's Fermi level. The density of states is averaged over much less than 0.1 eV, and a mean over that range differs from it. The phonons that couple have a logarithmic mean of 14.4 meV and a root mean square of 17.1 meV, so λ⟨ω²⟩ = 133 meV². That product goes inversely as the mass of the atoms that move, so it weighs light atoms most, and compares the strength of scattering only between crystals of like masses. The highest phonon is 31.2 meV.", "Phonons under 15.7 meV give half of λ. By wavevector, the 43% of the zone that couples most strongly gives half. The three lowest of the 18 branches give 34%. By the atoms that move, Zr gives 0.34 and Fe gives 0.12.", "Transition: the isotropic Eliashberg equations give 0.63 K with an assumed repulsion of μ* = 0.13 at the phonons' root mean square energy, 1.2 K with 0.10 and 0.27 K with 0.16. McMillan's formula gives 0.74 K, and Allen and Dynes's 0.75 K.", "The anisotropic equations, which let the gap vary over the Fermi surface as it can in a clean crystal, and follow the density of states away from the Fermi level, give 0.69 K. At a quarter of that temperature, the middle 90% of the states at the Fermi level have gaps of 0.077 to 0.141 meV, a spread of 67% of their mean. With a transition under 1 K, that spread is unsure, and isn't among the values.", "The coupling makes the electrons 1 + λ = 1.46 times as heavy, and with that their heat capacity over the temperature is γ = 7.26 mJ/(mol K²) per formula unit. The bands alone give a plasma energy of E = 4.0 eV and a Fermi speed of v = 0.40 × 10⁶ m/s, in the mean over directions. Without defects, the London penetration depth is then ħc√(1 + λ)/E = 60 nm. Mitrović's fit gives a superconducting gap of Δ = 0.0957 meV for the isotropic transition, and so a coherence length of ħv/(πΔ(1 + λ)) = 597 nm.", "With an eighth of the points on the mesh for the Fermi surface, λ comes out within 1%, and the transition within 0.1 K. The full mesh's density of states is within 3% of the converged one. There were 2 runs, in which the phonons' mesh, the k-points and the Fermi surface's mesh stood for supercells of the following widths. At 11, 34 and 92 Å, the softest phonons depended much on their interpolation, and λ was 0.46. The run at 16, 32 and 95 Å gave this result. At q = (0.5, 0, 0.5) in the reciprocal axes of the cell that is given, where a distortion would double the primitive cell, the phonons are merely interpolated, so an instability there could be missed.", "The remaining notes are on the crystal's structure and ground state.", "Its cell's c ends 7% shorter than in the measured structure from which it began, which is beyond the usual error."]}, "run_times": {"this_property": ["r²SCAN single point, 2 runs (6 atoms): 4 s (96 k-points) and 9 s (768 k-points) on 4 vCPUs (AMD EPYC).", "r²SCAN relaxation, 2 runs (6 atoms, 7×7×7 k-mesh): 9 s (2 steps) and 14 s (8 steps) on 4 vCPUs (AMD EPYC).", "r²SCAN DFPT electron–phonon coupling with its ground state, Boltzmann resistivity and Eliashberg equations, 2 runs (6 atoms): 4.0 min (6×6×6 k-mesh, 3×3×3 q-mesh, 18×18×18 fine k- and q-mesh) and 37 min (432 k-points, 16-point q-mesh, 8,192-point fine k- and q-mesh) on 60 vCPUs (Intel Xeon).", "Together these used 41 vCPU-hours."]}}